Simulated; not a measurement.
{"formula": "Cs2CrO4", "space_group": "Pnma", "property": "elastic stiffness", "method": {"name": "r²SCAN, from the stresses under strains of about 1% with the atoms relaxed, at 0 K", "program": "dft", "known_error": "In our tests of r²SCAN on semiconductors and insulators without moments, the bulk modulus was typically 6% from the measured one (167 crystals), and the shear modulus 4%, mostly too high (57)."}, "notes": ["The constants are the independent ones, in Voigt's notation, with x along a and y in the plane of a and b.", "The first three moduli are a polycrystal's, as Hill's means of Reuss's and Voigt's bounds, and they give the sound speeds and the Debye temperature. The hydrostatic bulk modulus is a single crystal's, in the limit of zero pressure. The minimum conductivity is Cahill's estimate of what vibrations alone would carry in the same solid fully disordered, at high temperature, and isn't the crystal's.", "An elastically stable crystal can still have unstable vibrations.", "The remaining notes are on the crystal's structure and ground state.", "In a chromate or an alkali metal's vanadate, the gap in r²SCAN can be too wide, as four were by 15 to 23% in our tests."], "values": {"bulk_modulus_GPa": 25.4, "shear_modulus_GPa": 12.0, "young_modulus_GPa": 31.1, "poisson_ratio": 0.3, "elastically_stable": true, "elastic_constants_GPa": {"C11": 42.9, "C12": 18.1, "C13": 17.2, "C22": 42.0, "C23": 16.9, "C33": 39.4, "C44": 11.1, "C55": 13.1, "C66": 11.8}, "density_g_per_cm3": 4.25, "hydrostatic_bulk_modulus_GPa": 25.4, "bulk_modulus_bounds_GPa": [25.4, 25.4], "shear_modulus_bounds_GPa": [12.0, 12.0], "universal_anisotropy_index": 0.02, "bulk_over_shear_modulus": 2.12, "young_moduli_along_x_y_z_GPa": [32.1, 31.5, 29.8], "linear_compressibilities_along_x_y_z_per_TPa": [12.1, 12.7, 14.7], "longitudinal_sound_speed_km_per_s": 3.12, "transverse_sound_speed_km_per_s": 1.68, "mean_sound_speed_km_per_s": 1.87, "debye_temperature_K": 201, "minimum_lattice_thermal_conductivity_W_per_m_K": 0.47}, "measured": ["Measured: density 4.237 g/cm³ (orthorhombic, 298 K).", "Measured: density 4.237 g/cm³."], "structure": {"cell": {"a": 8.452, "b": 6.295, "c": 11.216}, "sites": [["Cs", "4c", 0.0153, 0.25, 0.1949], ["Cs", "4c", 0.3315, 0.25, 0.9101], ["Cr", "4c", 0.2647, 0.25, 0.5799], ["O", "4c", 0.208, 0.25, 0.4393], ["O", "4c", 0.4583, 0.25, 0.5876], ["O", "8d", 0.1948, 0.0361, 0.6455]], "relaxed_in": "r²SCAN", "starting_structure": "a measured one from the Crystallography Open Database"}, "ground_state": {"method": "r²SCAN", "program": "dft", "energy_above_hull_meV_per_atom": 0, "magnetic_order": "none"}, "run_times": {"this_property": ["r²SCAN relaxation in a fixed cell for the elastic constants, 5 runs (28 atoms, 36 k-points): from 22 s (5 steps) to 31 s (4 steps) on 16 vCPUs, summing to 2.3 min.", "r²SCAN relaxation in a fixed cell for the elastic constants, 2 runs (28 atoms, 36 k-points): 3 s (3 steps) and 4 s (5 steps) on one H100 GPU.", "Together these used 37 vCPU-minutes and 7 s of an H100."]}}